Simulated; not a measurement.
{"formula": "Am2Zr2O7", "space_group": "Fd-3m", "property": "refractive index and optical absorption", "method": {"name": "r²SCAN by independent particles, moved to HSE06's gap, without excitons, local fields, phonons or spin–orbit coupling", "program": "dft", "known_error": "We have no test on magnets, and in our tests on 54 other crystals with direct gaps over 1.2 eV, it missed the refractive index measured below the gap by 3% on average."}, "notes": ["Spin–orbit coupling, which is left out, splits a partly filled f shell, and may change the gap and this spectrum markedly.", "The onsets share the error of HSE06's gap. We have no test on such magnets, and in our tests on four magnetic dioxides of actinides HSE06 missed the measured gap by 0.3 eV on average.", "The remaining notes are on the crystal's structure and ground state.", "Nearly all the compounds of Am from which the hull is built are copies of like elements' compounds, so a missing competing phase is likelier than usual.", "A partly filled 5f shell has several states in r²SCAN, and a calculation can end in one that is up to 0.1 eV per atom above the lowest, with another gap and another ranking of the magnetic orders. In our tests against measurement, r²SCAN bound trivalent americium too weakly, by about 0.8 eV for each Am atom, and tetravalent by 0.4. So it can make americium divalent where it really isn't.", "The ground state's moments on americium are the spins alone, without the orbital moments that spin–orbit coupling brings. In trivalent americium, the usual kind, the orbital moment cancels the spin, so americium may really have no moment.", "r²SCAN puts the filled 5f levels of americium too high and the empty ones too low, so the real gap may be much wider than r²SCAN's, as it was by 1.5 to 2 eV in our tests of three dioxides.", "The ground state's two gaps alone don't show whether spin–orbit coupling has inverted the bands.", "With spin–orbit coupling a gap in r²SCAN is usually too narrow, unless the bands are inverted, so it needn't be nearer the real one than the gap without.", "r²SCAN can choose the wrong magnetic order, or give one to a crystal that really has none."], "caution": "Some of these results are doubtful; see the notes after them.", "structure": {"origin_choice": 2, "cell": {"a": 10.66}, "sites": [["Am", "16c", 0, 0, 0], ["Zr", "16d", 0.5, 0.5, 0.5], ["O", "8a", 0.125, 0.125, 0.125], ["O", "48f", 0.4145, 0.125, 0.125]], "relaxed_in": "r²SCAN", "starting_structure": "a guess, made by putting other elements into another crystal's structure, with its cell estimated from like compounds, by learned potentials and a fit to DFT's volumes"}, "values": {"refractive_index_at_long_wavelengths": 2.09, "electronic_permittivity": 4.37, "refractive_index_at_589_nm": 2.16, "abbe_number": 17, "onset_of_direct_absorption_at_1_per_μm_eV": 3.15, "onset_above_band_gap_eV": 0.2, "onset_of_direct_absorption_at_10_per_μm_eV": 3.23, "direct_absorption_at_589_nm_per_μm": 0, "efficiency_of_an_ideal_solar_cell_0.5_μm_thick_by_direct_absorption_percent": 3.3}, "ground_state": {"method": "r²SCAN", "program": "dft", "energy_above_hull_meV_per_atom": 0, "magnetic_order": "ferromagnetic"}, "notes_on_the_results": {"notes": ["Every transition is moved up by 2.43 eV, which makes the least direct gap 2.95 eV, as in HSE06. That is also its band gap.", "The transition across r²SCAN's least direct gap, at Γ, is forbidden or nearly so: its Kane energy 2|p|²/m is under 0.01 eV. No transition at that point up to 3.0 eV higher has a mean Kane energy of 1 eV.", "Up to 10 eV, the mean ε₂, smoothed by 0.1 eV, has 6 peaks, of which the lowest in energy and the most prominent are 2.2 at 3.3 eV, 1.9 at 3.8 eV, 2.8 at 6.4 eV and 6.0 at 9.2 eV.", "Sunlight (AM1.5G) offers 2.1 mA/cm² above the band gap of 2.95 eV, of which a film 500 nm thick on a mirror, with no reflection at its front, absorbs 1.4. With only the radiative loss of a perfect absorber with that gap, a film's efficiency would be 3.3%. That is as uncertain as the absorption near the edge.", "The shift exceeds the gap that it corrects, so the strength of the absorption near the edge is uncertain. Where that absorption is strong, the index is uncertain too, even at long wavelengths. In a magnet one shift for all transitions is crude, and those within an ion's own shell, which colour many such crystals, are missing. With Am, spin–orbit coupling could lower the edge by anything from almost nothing to about 1.2 eV, and no value from this spectrum is corrected for that. If p, d or f levels of Am form a band edge, spin–orbit coupling mixes them, which can brighten a weak or forbidden transition, though not one that parity forbids. r²SCAN misplaces the f levels of Am, so the transitions from or to them are unreliable."]}, "run_times": {"this_property": ["HSE06 single point with band energies, 2 runs (22 atoms, 3×3×3 k-mesh, bands at 3 k-points, spin-polarised): 3.3 to 3.5 min each on 16 vCPUs (Intel Xeon).", "PBEsol+U single point, 2 runs (22 atoms, 2×2×2 k-mesh, spin-polarised): 18 to 24 s each on 4 vCPUs (Intel Xeon).", "PBEsol+U search for the lowest filling of the orbitals (22 atoms, 2×2×2 k-mesh, spin-polarised, light settings): 47 s on 4 vCPUs (Intel Xeon).", "r²SCAN single point with independent-particle optics, 2 runs (22 atoms, 128 k-points, spin-polarised): 86 s (1 k-point for the optics, 97 empty bands) and 29 min (134 empty bands, k·p interpolation between the k-points) on 4 vCPUs (Intel Xeon).", "Together these used 3.9 vCPU-hours."]}}